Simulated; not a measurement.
{"formula": "Sc2Mo4Al3C3", "space_group": "Cmcm", "property": "relaxed structure and formation energy", "method": {"name": "r²SCAN", "program": "dft", "known_error": "On alloys and other crystals with few anions or none in our tests, it missed measured formation enthalpies by 0.05 eV per atom and volumes by 1.5% on average. Its competing phases and elements may have used any of our builds. Put on one zero, their energies agreed within 0.13 meV per atom in nine of ten, but about one magnetic run in fifty ended in another state."}, "notes": ["A learned potential took the relaxation's first steps, and DFT finished it. No distortion of lower symmetry was looked for, except any that an order of spins or orbitals brings, so the crystal may be unstable against one.", "The hull is built from a list of measured and predicted phases of these elements, in the same method. Most of those were relaxed by a learned potential and then loosely by DFT, which in a few left the potential's cell as it was.", "In our tests the cohesive energies of 22 transition metals missed by 0.4 eV per atom on average, and a compound carries its elements' errors in proportion.", "The states at the Fermi level are averaged over about 0.1 eV.", "A label such as Al1 counts that element's sites, in the structure's order.", "The formation energy is relative to hcp Sc (ferromagnetic in r²SCAN, unlike the real metal; the moments lower that metal by about 40 meV per Sc atom), bcc Mo, fcc Al and graphite.", "Our list of phases has no other structure of this formula, so none was compared.", "The relaxed crystal is itself among the listed phases, one from the Materials Project."], "structure": {"cell": {"a": 9.359, "b": 5.371, "c": 13.535}, "sites": [["Sc", "8f", 0, 0.3379, 0.1107], ["Mo", "16h", 0.1616, 0.1725, 0.5789], ["Al", "4c", 0, 0.8126, 0.25], ["Al", "8g", 0.2431, 0.0826, 0.25], ["C", "4a", 0, 0, 0], ["C", "8e", 0.3318, 0, 0]], "relaxed_in": "r²SCAN", "before_relaxation": {"source": "a calculated one from the Materials Project", "space_group": "Cmcm", "cell": {"a": 9.435, "b": 5.397, "c": 13.548}, "sites": [["Sc", "8f", 0, 0.3374, 0.1098], ["Mo", "16h", 0.1616, 0.1717, 0.579], ["Al", "4c", 0, 0.81, 0.25], ["Al", "8g", 0.2423, 0.0822, 0.25], ["C", "4a", 0, 0, 0], ["C", "8e", 0.3328, 0, 0]]}}, "values": {"formation_energy_eV_per_atom": -0.464, "energy_above_hull_meV_per_atom": 0, "cohesive_energy_eV_per_atom": 5.81, "band_gap_eV": 0.0, "states_at_fermi_level_per_eV_per_atom": 0.56, "unenhanced_sommerfeld_coefficient_mJ_per_K2_per_mol_of_atoms": 1.32, "density_g_per_cm3": 5.77, "volume_Å3_per_atom": 14.18, "magnetic_order": "none", "dimensions_of_bonding": 3, "is_polar": false, "nearest_neighbours_Å": {"Mo–C": 2.06, "Sc–C": 2.34, "Al–Al": 2.69}, "neighbours": {"Sc": "3 C (2 at 2.34 and 1 at 2.35 Å), 8 Mo at 3.06 to 3.20 Å, 6 Al at 3.17 to 3.39 Å and 1 Sc at 3.47 Å", "Mo": "3 C (1 at 2.06, 1 at 2.07 and 1 at 2.13 Å), 3 Al (1 at 2.77, 1 at 2.80 and 1 at 2.81 Å), 5 Mo (2 at 2.83, 1 at 3.02 and 2 at 3.15 Å) and 4 Sc at 3.06 to 3.20 Å", "Al1": "4 Al at 2.70 Å, 4 Mo at 2.77 Å and 4 Sc (2 at 3.17 and 2 at 3.39 Å)", "Al2": "4 Al (2 at 2.69 and 2 at 2.70 Å), 4 Mo (2 at 2.80 and 2 at 2.81 Å) and 4 Sc (2 at 3.26 and 2 at 3.33 Å)", "C1": "4 Mo at 2.07 Å and 2 Sc at 2.35 Å [CMo₄Sc₂ octahedron, angles 86 to 94°]", "C2": "4 Mo (2 at 2.06 and 2 at 2.13 Å) and 2 Sc at 2.34 Å [CMo₄Sc₂ octahedron, angles 83 to 98°]"}, "lowest_mixture_of_other_formulas": [{"formula": "Sc2Al2C3", "space_group": "R-3m", "share_of_atoms": 0.51, "formation_energy_eV_per_atom": -0.597, "structure_is_from": "our own calculations"}, {"formula": "Mo3Al", "space_group": "Pm-3n", "share_of_atoms": 0.417, "formation_energy_eV_per_atom": -0.257, "structure_is_from": "the Materials Project"}, {"formula": "Sc2Mo2C3", "space_group": "C2/m", "share_of_atoms": 0.073, "formation_energy_eV_per_atom": -0.527, "structure_is_from": "OQMD"}], "energy_above_that_mixture_meV_per_atom": -14}, "notes_on_the_results": {"notes": ["Through its 3 C, Sc shares edges with 1 Sc and 2 Mo, and corners with 1 Sc (Sc–C–Sc 180°) and 8 Mo. Through its 3 C, Mo shares edges with 1 Sc and 2 Mo, and corners with 4 Sc and 5 Mo (Mo–C–Mo 94 to 180°). That count leaves out Al.", "No lower state came from starting with parallel or opposed spins."]}, "run_times": {"relaxation_and_ground_state": ["The learned potential PET-MAD, first guess at the structure, which DFT may not use (24 atoms): 16 s on 4 vCPUs (Intel Xeon).", "r²SCAN single point, 12 runs: from 15 s (24 atoms, 147 k-points, light settings) to 3.1 min (24 atoms, 147 k-points, spin-polarised, light settings) on 4 vCPUs, summing to 15 min.", "r²SCAN single point (24 atoms, 147 k-points, spin-polarised, light settings): 13 s on 16 vCPUs (AMD EPYC).", "r²SCAN relaxation (24 atoms, 147 k-points, 6 steps): 21 s on 16 vCPUs (AMD EPYC).", "r²SCAN single point with band energies (24 atoms, 120 k-points, bands at 149 k-points): 3 s on one H100 GPU.", "Together these used 69 vCPU-minutes and 3 s of an H100."]}}